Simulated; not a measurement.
{"formula": "Sr2Pd12Ga7", "space_group": "P-6", "property": "orbital make-up of the electronic states", "method": {"name": "r²SCAN, with Löwdin's projections of the states", "program": "our DFT code", "known_error": "In our tests on 61 crystals, our DFT code and VASP agreed within 0.05 eV on a centre and 1 point on a share nine times in ten, but another choice of orbitals often changes a share by 10 to 60% of itself, and typically moves a centre by 0.1 eV, or by 0.3 for an early metal's d and 0.7 for a metal's p."}, "notes": ["Our DFT code projects the states on free atoms' orbitals, made orthogonal by Löwdin's method, and our own script averages over energy, so counts and shares are approximate.", "A shell's centre is the mean energy of the middle 80% of its filled states, over all its element's atoms, and its marks are the means around their 10% and 90% points. Its count includes its share of the bonds, so a formally empty shell has one too.", "Energies are from the Fermi level, and states are counted down to −12 eV, or −17 for Ga 4s and Ga 4p. A shell may have gaps between its marks, so its centre is a mean and needn't be a level. Weight in a distant band can pull a mark far out, and the centre too.", "Densities of states are of both spins, and are converged to about 5%, except beside narrow peaks and in dips. Those at the Fermi level are averaged over about 0.1 eV, so beside a steep edge they take in its tail.", "The rest of the states lies in shells that aren't named, such as most elements' outer s, or in no orbital, as between the atoms. Most metals' empty p shells aren't projected on, so their neighbours' counts and shares take in part of that weight.", "The empty d shell of Sr is projected on for the shares, and not for the counts.", "The d shell of Sr is wide enough to take in part of the neighbours' states, so its weight at the Fermi level can be too high."], "structure": {"cell": {"a": 10.106, "c": 4.034}, "sites": [["Sr", "1a", 0, 0, 0], ["Sr", "1d", "1/3", "2/3", 0.5], ["Pd", "3j", 0.1242, 0.3936, 0], ["Pd", "3j", 0.3873, 0.1972, 0], ["Pd", "3k", 0.036, 0.7597, 0.5], ["Pd", "3k", 0.5539, 0.1275, 0.5], ["Ga", "1e", "2/3", "1/3", 0], ["Ga", "3j", 0.0464, 0.5977, 0], ["Ga", "3k", 0.2699, 0.0286, 0.5]], "relaxed_in": "r²SCAN", "starting_structure": "a calculated one from the Alexandria database"}, "values": {"filled_shells": {"Pd 4d": {"electrons_per_atom": 9.3, "centre_eV": -3.18, "lower_mark_eV": -4.8, "upper_mark_eV": -1.7}, "Ga 4s": {"electrons_per_atom": 1.3, "centre_eV": -6.75, "lower_mark_eV": -8.4, "upper_mark_eV": -1.5}, "Ga 4p": {"electrons_per_atom": 2.1, "centre_eV": -3.28, "lower_mark_eV": -5.6, "upper_mark_eV": -0.5}}, "states_at_the_fermi_level_per_eV_per_atom": 0.33, "mean_states_per_eV_per_atom_in_ranges_from_the_fermi_level": {"−1.5 to 0 eV": 0.39, "−0.3 to 0 eV": 0.37, "0 to 0.3 eV": 0.3, "0 to 1.5 eV": 0.36}, "shares_at_the_fermi_level_percent": {"Ga 4p": 38, "Pd 4d": 35, "Sr 4d": 9, "Ga 4s": 8, "the rest": 11}, "states_at_the_fermi_level_per_eV_per_atom_of_its_element": {"Sr 4d": 0.32, "Pd 4d": 0.2, "Ga 4s": 0.081, "Ga 4p": 0.38}}, "ground_state": {"method": "r²SCAN", "program": "our DFT code", "energy_above_hull_meV_per_atom": 35, "magnetic_order": "none"}, "notes_on_the_results": {"notes": ["Within 1.5 eV of the Fermi level the density of states, per eV and atom and averaged over about 0.1 eV, is highest (0.61) at the lower end of that range. Within 1.5 eV of the Fermi level it is lowest (0.28) at +0.10 eV."]}, "run_times": {"this_property": ["Our DFT code, r²SCAN single point with density of states, 2 runs (21 atoms, 144 k-points, 1,024-point k-mesh for the density of states): 4.0 to 5.5 min each on 16 vCPUs (Intel Xeon).", "Of these, the runs added for the analysis of the shells (methods run: r²SCAN) used 88 vCPU-minutes.", "Of these, the runs added for the analysis of the Fermi level (methods run: r²SCAN) used 64 vCPU-minutes.", "A calculation may also rest on runs that weren't added for it."]}}